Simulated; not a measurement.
{"formula": "PbInIO6", "space_group": "P312", "property": "spin–orbit splittings at the band edges", "method": {"name": "r²SCAN with spin–orbit coupling", "program": "dft", "known_error": "In our tests on 11 semiconductors with no atom heavier than tellurium, r²SCAN's split-off energies were typically 5% under the measured ones (in Carrier and Wei, arXiv:cond-mat/0403409), while its gaps are usually too narrow, and its spin splittings have had only one test against measurement (Sakano et al., arXiv:1205.3005)."}, "notes": ["The bands, and so the gap, were made self-consistent with spin–orbit coupling, with no atom moved.", "Coordinates of k are in the reciprocal axes of the conventional cell.", "The remaining notes are on the crystal's structure and ground state.", "The gap of an oxide of Zn, Cd, In or tetravalent Sn in r²SCAN is often half the real one.", "With spin–orbit coupling a gap in r²SCAN is usually too narrow, so it needn't be nearer the real one than the gap without."], "structure": {"cell": {"a": 5.431, "c": 5.272}, "sites": [["Pb", "1a", 0, 0, 0], ["In", "1d", "1/3", "2/3", 0.5], ["I", "1f", "2/3", "1/3", 0.5], ["O", "6l", 0.3918, 0.0369, 0.7055]], "relaxed_in": "r²SCAN", "starting_structure": "a calculated one from the Alexandria database"}, "values": {"r²SCAN_gap_without_the_coupling_eV": 2.27, "r²SCAN_gap_with_the_coupling_eV": 2.16, "valence_top_at": "near k = (0.67, −0.33, 0.15)", "conduction_bottom_at": "near k = (0.02, 0, 0.5)", "valence_spin_splitting_meV": 4, "conduction_spin_splitting_meV": 15, "conduction_spin_splitting_coefficient_α_eV_Å": 0.31}, "ground_state": {"method": "r²SCAN", "program": "dft", "energy_above_hull_meV_per_atom": 0, "magnetic_order": "none"}, "notes_on_the_results": {"notes": ["Without the coupling, neither edge is a threefold level that lies clear of the other bands, so no split-off energy is given.", "Spins at the valence edge: the band's two branches lie 3.6 meV apart. The edge is a valley away from the k-points at which time reversal makes them meet, so it has no linear coefficient. Of such points the band comes nearest to the edge at M, 345 meV lower, near which its branches part by 2αk, with α of 0.08 eV Å along [0 1 3] and next to nothing across it.", "Spins at the conduction edge: the band's two branches lie 15 meV apart. The edge lies 0.024 Å⁻¹ from A, where time reversal makes them meet, and 2.9 meV lower than the band there. Near A they part by 2αk, with a linear coefficient α of 0.31 eV Å across [0 0 1] and 0.06 along it. The spins point towards the point or away from it, in a radial pattern, one way where k lies along [0 0 1] and the other way where it lies across that. Their component along any one axis makes up at most 49% of their squared length, with each direction of k weighted by its splitting squared. Rashba's pattern makes up 0% of the spins' squared length, with the same weights."]}, "run_times": {"this_property": ["r²SCAN+SOC single point with band energies (9 atoms, 81 k-points, with a search for the band edges over many further k-points): 24 s on 16 vCPUs (Intel Xeon)."]}}